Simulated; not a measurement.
{"formula": "RuAl2", "space_group": "Fddd", "property": "point defect", "of": {"defect": "Ge on Al's site"}, "method": {"name": "HSE06 supercell at one k-point, with the atoms held where r²SCAN left them after a search in PBEsol, and corrected for its size", "program": "VASP 6.6.1, with our DFT code for the band gap and the permittivities, and pydefect 0.10.1 for the correction", "known_error": "Twenty donors' levels were 0.13 eV from measured ones on average, but the eight deeper than 0.1 eV were 0.3 off and the worst 1.2."}, "notes": ["Charges from +1 to −1 were calculated, in a supercell of 72 atoms whose images lie 9.9 Å apart. There, at one mean-value k-point, away from Γ, VASP relaxed ten defect structures with PBEsol, and then, with r²SCAN, the best at each charge that the defect held. A relaxation stops, often at its first step in the second functional, once it is predicted to gain under 4 meV more in the first or 8 meV in the second, and that gain is counted. One that runs out of steps may have up to 50 meV left. The size correction (after Kumagai and Oba) uses a static permittivity of 31 to 59 by axis.", "Only the nearest neighbours are listed, so longer bonds may be left out.", "A shallow level's depth isn't the hybrid's own, since the model takes its mass and permittivity from the study in r²SCAN.", "The remaining notes are on the crystal's structure and ground state.", "In an intermetallic compound, boride, carbide or silicide of a transition metal, the gap in r²SCAN can be too wide as well as too narrow."], "caution": "Some of these results are doubtful; see the notes after them.", "values": {"host_band_gap_eV": 0.59, "stable_charges": [1, 0], "transition_levels": [{"charges": "+1/0", "above_valence_band_eV": 0.58, "below_conduction_band_eV": 0.01, "kind": "shallow donor"}]}, "structure": {"origin_choice": 2, "cell": {"a": 4.707, "b": 7.979, "c": 8.783}, "sites": [["Ru", "8a", 0.125, 0.125, 0.125], ["Al", "16f", 0.125, 0.454, 0.125]], "relaxed_in": "r²SCAN", "starting_structure": "a calculated one from the Materials Project"}, "ground_state": {"method": "r²SCAN", "program": "our DFT code", "energy_above_hull_meV_per_atom": 0, "magnetic_order": "none"}, "notes_on_the_results": {"notes": ["VASP then ran HSE06 on two of the defect's structures and on the perfect cell, with the atoms held. Those are the states that were stable in r²SCAN or might become so, and the hybrid hasn't tested any other charge. The valence-band top is the perfect cell's highest level, moved by r²SCAN's step from its k-point to the true top, and the gap of 0.6 eV is HSE06's by our DFT code.", "As the Fermi level rises through the gap, the defect's charge goes from +1 to 0. (+1/0) is shallow: no deeper state of its electron was found, and a hydrogen-like model with a calculated band mass of 1.5 free-electron masses binds it by roughly 0.011 eV. No negative state was found to be stable in the gap.", "Counting from the valence-band top, the study from r²SCAN's energies, in the same gap, has (+1/0) shallow, about 0.011 eV from the conduction-band bottom by a hydrogen-like model.", "At a charge of +1, it has 5 Ru at 2.55 to 2.69 Å and 5 Al at 2.60 to 2.72 Å, where Al had 5 Ru at 2.57 to 2.72 Å and 5 Al at 2.60 to 2.73 Å.", "In HSE06 some of the charge is in a band at a charge of 0, so that state is left out.", "This method can miss carriers that trap themselves on low-spin Co in its oxides, so it may miss one on Ru here, and a shallow level may in truth be deep. At a charge of −1 the extra electrons spread widely from each of the search's usual starting structures that settled in PBEsol, whose conduction band lies too low. So four distorted starting structures were relaxed again at a k-point where that band lies 0.10 eV higher. None gave a settled structure with those electrons localised in the gap. A DX centre isn't ruled out.", "These further numbers aren't settled. A state at a charge of 0 isn't counted, since some of the charge is in a band. If it is counted, then by HSE06's own states, at +1 and 0, (+1/0) lies 0.06 eV inside the conduction band. The energy of so spread an electron depends on the cell. At its one k-point, the perfect crystal's lowest empty level lies 0.31 eV above the conduction-band bottom, and the electron gains up to 0.13 eV by exchange with itself."]}, "run_times": {"this_property": ["Our DFT code, r²SCAN single point (6 atoms, 5×5×5 k-mesh): 5 s on 4 vCPUs (AMD EPYC).", "Our DFT code, HSE06 single point with band energies (6 atoms, 180 k-points, bands at 7 k-points): 73 s on 16 vCPUs (AMD EPYC).", "Our DFT code, r²SCAN single point with band energies (6 atoms, 256 k-points, bands at 4 k-points): 7 s on 4 vCPUs (AMD EPYC).", "Our DFT code, r²SCAN DFPT Γ-point phonons, permittivity and Born charges with their ground state (6 atoms, 256 k-points, further k-points of its own for the field's response): 17 s on 16 vCPUs (AMD EPYC).", "pydefect, finite-size charge corrections, 10 runs: 2 to 3 s each on 4 vCPUs (AMD EPYC), summing to 27 s.", "Its runs, timed or not, include those on the perfect crystal, and the semilocal search for the defect's structures."]}}